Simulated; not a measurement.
{"formula": "Mn5Cr(PO4)6", "space_group": "P1", "property": "relaxed structure and formation energy", "method": {"name": "r²SCAN+U (U = 1.7 eV on Mn and 1 eV on Cr)", "program": "dft", "known_error": "On oxides and halides with a U in our tests, it missed measured formation enthalpies by 0.03 eV per atom and volumes by 1% on average. Its competing phases and elements may have used any of our builds. Put on one zero, their energies agreed within 0.13 meV per atom in nine of ten, but about one magnetic run in fifty ended in another state."}, "notes": ["A learned potential took the relaxation's first steps, and DFT finished it. No distortion of lower symmetry was looked for, except any that an order of spins or orbitals brings, so the crystal may be unstable against one.", "The hull is built from a list of measured and predicted phases of these elements, in the same method. Most of those were relaxed by a learned potential and then loosely by DFT, which in a few left the potential's cell as it was.", "The energies of the metals with a U, and of O₂, F₂ and Cl₂, each have a shift that is fitted to measured formation enthalpies.", "A label such as Mn1 counts that element's sites, in the structure's order.", "The formation energy is relative to Mn's fitted energy, Cr's fitted energy, black P (measured enthalpies usually start from red P or else from white P, which lies higher) and O₂'s fitted energy.", "In our tests on oxides, the gap in r²SCAN with a U missed measured ones by 0.5 eV on average, and was about as often too wide as too narrow.", "r²SCAN+U can choose the wrong magnetic order, or give one to a crystal that really has none.", "With a U, an order of the d orbitals can distort a crystal far more than it really does."], "caution": "Some of these results are doubtful; see the notes after them.", "values": {"formation_energy_eV_per_atom": -2.313, "energy_above_hull_meV_per_atom": 48, "band_gap_eV": 0.74, "gap_is_direct": false, "least_direct_gap_eV": 0.78, "density_g_per_cm3": 3.47, "volume_Å3_per_atom": 11.9, "magnetic_order": "ferrimagnetic", "kind_of_order_is_decided_in_this_method": true, "net_moment_μB_per_formula_unit": 1.0, "dimensions_of_bonding": 3, "is_polar": true, "nearest_neighbours_Å": {"P–O": 1.5, "Mn–O": 1.82, "Cr–O": 1.93}, "neighbours": {"Mn1": "6 O at 1.89 to 2.20 Å [MnO₆ octahedron, uneven bonds, angles 79 to 100°]", "Mn2 and Mn5": "6 O at 2.11 to 2.29 Å", "Mn3 and Mn4": "6 O at 1.82 to 1.96 Å [MnO₆ octahedron, angles 80 to 97°]", "Cr": "6 O at 1.93 to 2.03 Å [CrO₆ octahedron, angles 80 to 97°]", "P1, P2, P3, P4, P5 and P6": "4 O at 1.50 to 1.57 Å", "O1, O2, O3, O4, O5, O6, O16, O17 and O18": "1 P at 1.50 to 1.53 Å and 1 Mn at 1.82 to 2.02 Å (P–O–Mn 147 to 155°)", "O7, O8, O9, O10, O11, O12 and O21": "1 P at 1.55 to 1.57 Å and 2 Mn (1 at 1.91 to 1.97 and 1 at 2.20 to 2.29 Å)", "O13, O14 and O15": "1 P at 1.50 Å and 1 Cr at 1.93 to 1.94 Å (P–O–Cr 153 to 154°)", "O19 and O20": "1 P at 1.52 to 1.54 Å and 2 Mn at 1.99 to 2.22 Å", "O22, O23 and O24": "1 P at 1.53 to 1.54 Å, 1 Cr at 1.99 to 2.03 Å and 1 Mn at 2.17 to 2.23 Å"}, "shortest_distances_of_other_pairs_Å": {"Mn–Cr": 2.94, "Mn–Mn": 2.97}, "lowest_mixture_of_other_formulas": [{"formula": "MnPO4", "space_group": "P2_1/c", "share_of_atoms": 0.833, "formation_energy_eV_per_atom": -2.34, "structure_is_by_analogy": true}, {"formula": "CrPO4", "space_group": "Imma", "share_of_atoms": 0.167, "formation_energy_eV_per_atom": -2.47, "structure_is_from": "the Materials Project"}], "energy_above_that_mixture_meV_per_atom": 48}, "structure": {"cell": {"a": 8.409, "b": 8.418, "c": 8.442, "alpha": 60.41, "beta": 60.43, "gamma": 89.83}, "sites": [["Mn", "1a", 0, 0, 0], ["Mn", "1a", 0.0679, 0.3527, 0.2971], ["Mn", "1a", 0.141, 0.7123, 0.5762], ["Mn", "1a", 0.4996, 0.4966, 0.0056], ["Mn", "1a", 0.5726, 0.8553, 0.2919], ["Cr", "1a", 0.6445, 0.2129, 0.5748], ["P", "1a", 0.3188, 0.1034, 0.0829], ["P", "1a", 0.3207, 0.4009, 0.494], ["P", "1a", 0.321, 0.814, 0.7908], ["P", "1a", 0.8141, 0.6009, 0.5112], ["P", "1a", 0.8205, 0.891, 0.7909], ["P", "1a", 0.8243, 0.3202, 0.0749], ["O", "1a", 0.0023, 0.6682, 0.4806], ["O", "1a", 0.0046, 0.4822, 0.8561], ["O", "1a", 0.0073, 0.8568, 0.6663], ["O", "1a", 0.1324, 0.0574, 0.1043], ["O", "1a", 0.1351, 0.2441, 0.6937], ["O", "1a", 0.1363, 0.8408, 0.9302], ["O", "1a", 0.3116, 0.2695, 0.1188], ["O", "1a", 0.3145, 0.6135, 0.9593], ["O", "1a", 0.3174, 0.4346, 0.2958], ["O", "1a", 0.3259, 0.797, 0.6125], ["O", "1a", 0.3262, 0.9333, 0.2724], ["O", "1a", 0.3293, 0.5974, 0.4714], ["O", "1a", 0.4998, 0.1519, 0.8723], ["O", "1a", 0.5033, 0.3677, 0.4756], ["O", "1a", 0.5033, 0.9739, 0.6602], ["O", "1a", 0.635, 0.355, 0.1085], ["O", "1a", 0.6353, 0.5239, 0.7408], ["O", "1a", 0.6387, 0.7327, 0.9062], ["O", "1a", 0.7856, 0.7632, 0.3462], ["O", "1a", 0.8045, 0.8995, 0.9766], ["O", "1a", 0.8106, 0.1266, 0.0959], ["O", "1a", 0.8345, 0.0872, 0.6148], ["O", "1a", 0.8363, 0.4385, 0.4733], ["O", "1a", 0.8398, 0.2989, 0.2581]], "relaxed_in": "r²SCAN+U (U = 1.7 eV on Mn and 1 eV on Cr)", "before_relaxation": {"source": "a calculated one from the Materials Project", "space_group": "R3", "cell": {"a": 8.563, "c": 21.151}, "sites": [["Mn", "3a", 0, 0, 0], ["Mn", "3a", 0, 0, 0.1434], ["Mn", "3a", 0, 0, 0.2876], ["Mn", "3a", 0, 0, 0.5004], ["Mn", "3a", 0, 0, 0.6443], ["Cr", "3a", 0, 0, 0.7862], ["P", "9b", 0, 0.711, 0.3936], ["P", "9b", 0.0431, 0.3763, 0.5609], ["O", "9b", 0.006, 0.8107, 0.3325], ["O", "9b", 0.0072, 0.1996, 0.8336], ["O", "9b", 0.0193, 0.1833, 0.5652], ["O", "9b", 0.0243, 0.8385, 0.0645], ["O", "9b", 0.1418, 0.4651, 0.6222], ["O", "9b", 0.1432, 0.6762, 0.1215], ["O", "9b", 0.1695, 0.6895, 0.3891], ["O", "9b", 0.1735, 0.4833, 0.8905]]}}, "notes_on_the_results": {"notes": ["The crystal's relaxation began in space group R3 with 36 atoms in the primitive cell, and didn't keep that symmetry.", "Through their 6 O, Mn1, Mn3 and Mn4 each share a face with 1 Mn, and corners with 6 P. Through its 6 O, Mn2 shares faces with 1 Mn and 1 Cr, and corners with 6 P. Through its 6 O, Mn5 shares faces with 2 Mn, and corners with 6 P. Through its 6 O, Cr shares a face with 1 Mn, and corners with 6 P. Through its 4 O, each P shares corners with 5 Mn and 1 Cr.", "No other structure of this formula was found to lie lower.", "Occupations of the d shells' natural orbitals, out of 1 for each spin, with U = 1 eV on Cr and 1.7 eV on Mn: Mn1, majority 0.99 × 3, 0.97, 0.39 and minority 0.22, 0.15, 0.08, 0.07, 0.06; Mn5, majority 1.00 × 2, 0.99 × 2, 0.98 and minority 0.08, 0.07, 0.02 × 3; Mn3, majority 0.99 × 3, 0.46 × 2 and minority 0.29, 0.28, 0.15, 0.14, 0.11; Mn4, majority 0.99 × 3, 0.48, 0.46 and minority 0.29, 0.28, 0.15, 0.14, 0.11. Other sites are left out.", "The electrons with a U may settle in several states, and this is the lowest that a search found in this cell. The orbitals with a U have less symmetry than the starting structure, and the atoms were free to follow.", "The band gap is indirect, from the zone-boundary point k = (0.5, 0, 0) to the zone-boundary point k = (0, 0, 0.5). Both edges of the gap belong to the majority spin. The least direct gap within one spin lies at a point near k = (0.01, 0.01, 0.34). Here k is in the reciprocal axes of the conventional cell."]}, "run_times": {"relaxation_and_ground_state": ["The learned potential PET-OMat, first guess at the structure, which DFT may not use (36 atoms): 17 s on 4 vCPUs (AMD EPYC).", "r²SCAN+U single point (36 atoms, 3×3×3 k-mesh, spin-polarised): 89 s on 4 vCPUs (Intel Xeon 6975P-C).", "r²SCAN+U search for the lowest filling of the orbitals, 3 runs (36 atoms, spin-polarised, light settings): from 63 s (8 k-points) to 12 min (9 k-points) on 4 vCPUs, summing to 18 min.", "r²SCAN+U single point, 9 runs (36 atoms, 3×3×3 k-mesh, spin-polarised): from 64 s to 2.7 min on 4 vCPUs, summing to 15 min.", "r²SCAN+U single point (36 atoms, 192 k-points, spin-polarised): 10 s on one H100 GPU.", "r²SCAN+U relaxation, 6 runs (36 atoms, spin-polarised): from 8 s (5×5×5 k-mesh, 2 steps) to 26 s (98 k-points, 18 steps) on one H100 GPU, summing to 86 s.", "r²SCAN+U relaxation (36 atoms, 144 k-points, spin-polarised, 2 steps): 1.8 min on 16 vCPUs (AMD EPYC).", "r²SCAN+U single point, 53 runs (spin-polarised): from 28 s (36 atoms, 48 k-points, light settings) to 3.4 min (72 atoms, 72 k-points) on 16 vCPUs (AMD EPYC), summing to 44 min.", "r²SCAN+U relaxation (72 atoms, 24 k-points, spin-polarised, 11 steps): 3.9 min on 16 vCPUs (Intel Xeon).", "r²SCAN+U single point with band energies, 2 runs (36 atoms, 144 k-points, spin-polarised): 3.2 min (bands at 229 k-points) and 3.4 min (bands at 15 k-points) on 16 vCPUs.", "r²SCAN+U single point with band energies (36 atoms, 144 k-points, bands at 74 k-points, spin-polarised): 8 s on one H100 GPU.", "Together these used 17 vCPU-hours and 1.7 min of an H100."]}}